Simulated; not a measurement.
{"formula": "Na3TmCl6", "space_group": "R-3", "property": "effective masses", "method": {"name": "r²SCAN+rVV10 without spin–orbit coupling or phonons, as the bare bands' conductivity masses, averaged over each edge's carriers at 300 K", "program": "Our DFT code and BoltzTraP2 26.3.1"}, "notes": ["A carrier's mass is the harmonic mean over directions.", "The distance to the next band is the least at one k-point, among the states within 0.1 eV of the edge.", "Real 4f levels, which are left out, can lie within the gap, and then take the place of a band edge.", "Coordinates of k are in the reciprocal axes of the conventional cell.", "The remaining notes are on the crystal's structure and ground state.", "Tm is calculated as trivalent, with its 4f electrons held in the core, so their moment and levels are left out. Its PAW file is pslibrary's, regenerated with an added f projector that was set by agreement with VASP.", "Tm's empty 4f level may really lie below the conduction band, and narrow the gap.", "The gap in r²SCAN+rVV10 is usually too narrow, unless a real 4f level lies inside it."], "caution": "Some of these results are doubtful; see the notes after them.", "structure": {"cell": {"a": 6.927, "c": 18.338}, "sites": [["Na", "3a", 0, 0, 0], ["Na", "6c", 0, 0, 0.3019], ["Tm", "3b", 0, 0, 0.5], ["Cl", "18f", 0.0233, 0.3101, 0.5849]], "relaxed_in": "r²SCAN+rVV10", "starting_structure": "a calculated one from the Open Quantum Materials Database"}, "values": {"electron_mass_mₑ": 4.9, "electron_masses_by_direction_mₑ": {"in the ab plane": 4.2, "along c": 7.3}, "electron_density_of_states_mass_mₑ": 11, "effective_density_of_conduction_states_at_300_K_per_cm3": 9.5e+20, "conduction_bottom_at": "zone-boundary point k = (0.5, 0, 0.5)", "distance_to_the_next_conduction_band_eV": 0.01, "hole_mass_mₑ": 6.3, "hole_masses_by_direction_mₑ": {"in the ab plane": 7.0, "along c": 5.2}, "hole_density_of_states_mass_mₑ": 10, "effective_density_of_valence_states_at_300_K_per_cm3": 8.1e+20, "valence_top_at": "Γ", "distance_to_the_next_valence_band_eV": 0.0}, "ground_state": {"method": "r²SCAN+rVV10", "program": "our DFT code", "energy_above_hull_meV_per_atom": 12, "magnetic_order_without_4f_moments": "none"}, "notes_on_the_results": {"notes": ["HSE06 puts the conduction bottom at Γ, so the electrons' masses may differ from these.", "The remaining notes are on the crystal's structure and ground state.", "The crystal lies 12 meV per atom above another structure of this formula, one from the Materials Project in space group P2_1/c."], "on_the_method": {"known_error": "We have no test on bands as narrow as its electrons' and holes', whose masses depend strongly on the functional, and whose real carriers often hop as small polarons."}}, "run_times": {"this_property": ["Our DFT code, r²SCAN+rVV10 single point with band energies, 2 runs (10 atoms, 50 k-points): 12 s (bands at 32 k-points) and 17 s (bands at 40 k-points) on 4 vCPUs (Intel Xeon).", "Our DFT code, r²SCAN+rVV10 single point with band energies, 4 runs (10 atoms, 50 k-points): from 8 s (bands at 267 k-points) to 20 s (bands at 320 k-points) on 16 vCPUs, summing to 52 s.", "BoltzTraP2, band interpolation and Boltzmann transport (10 atoms, 11 bands, 589 irreducible k-points): 31 s on 4 vCPUs (Intel Xeon).", "Together these used 18 vCPU-minutes."]}}